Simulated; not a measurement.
{"formula": "YFe4Si6", "space_group": "I-42m", "property": "electric field gradients and quadrupole couplings", "method": {"name": "r²SCAN", "program": "dft", "known_error": "In our tests on 74 crystals, none a known magnet or with a U, 83 quadrupole couplings lay typically 10% from the measured ones, but small ones can be far off, and in four salts with nearly degenerate d orbitals Fe's Mössbauer splittings were mostly 1.6 to 3 times too large."}, "notes": ["The gradients are for atoms at rest. Vzz is the tensor's principal value of largest size. A site's number counts its element's sites in the structure's order.", "The remaining notes are on the crystal's structure and ground state.", "r²SCAN puts the magnetic metals Cr, Fe and Co too low in energy beside many of their compounds, so one that has been made can seem unstable, most of all where that element is among its competing phases.", "r²SCAN can give a metal moments that are too large, or that the real one lacks, and can choose the wrong order."], "caution": "Some of these results are doubtful; see the notes after them.", "structure": {"cell": {"a": 6.013, "c": 8.356}, "sites": [["Y", "2a", 0, 0, 0], ["Fe", "8i", 0.1612, 0.1612, 0.4106], ["Si", "4c", 0, 0.5, 0], ["Si", "8i", 0.1871, 0.1871, 0.6987]], "relaxed_in": "r²SCAN", "starting_structure": "a calculated one from the Open Quantum Materials Database"}, "values": {"sites": {"Y": {"Vzz_1e21_V_per_m2": 11.3, "asymmetry": 0.11}, "Fe": {"Vzz_1e21_V_per_m2": 4.49, "asymmetry": 0.46}, "Si1": {"Vzz_1e21_V_per_m2": 4.39, "asymmetry": 0.57}, "Si2": {"Vzz_1e21_V_per_m2": -7.78, "asymmetry": 0.05}}}, "ground_state": {"method": "r²SCAN", "program": "dft", "energy_above_hull_meV_per_atom": 115, "magnetic_order": "antiferromagnetic"}, "notes_on_the_results": {"notes": ["By Löwdin's projections, Fe's d orbitals hold 7.11 electrons, and dxy + dx²−y² − (dxz + dyz)/2 − dz² is +0.06, with z along the axis of Vzz. These counts move charge from anions to cations, so they compare only between sites with like neighbours, and to about 0.03 electron. A positive imbalance makes Vzz more positive, but uneven p orbitals, which aren't counted, often outweigh it.", "At Y, Si1 and Si2, a coarser mesh of k-points may change the gradient by up to a quarter, or by 0.04 × 10²¹ V/m² where it is small.", "The gradients are those of the magnetic state, whose order, uneven filling of the orbitals or slight distortion can give a site a gradient or an asymmetry that the structure's symmetry forbids. Where it makes a site's atoms differ, the largest is given. Vzz runs from ±3.25 to 4.49 at Fe.", "The remaining notes are on the crystal's structure and ground state.", "In its magnetic order, a distortion shifts atoms by up to 0.03 Å, which is averaged out in the structure that is given."]}, "run_times": {"this_property": ["r²SCAN single point with electric field gradients, 2 runs (22 atoms, spin-polarised): 2.0 min (300 k-points) and 4.2 min (640 k-points) on 16 vCPUs (AMD EPYC).", "r²SCAN single point (22 atoms, 300 k-points, spin-polarised): 2.4 min on 16 vCPUs (AMD EPYC).", "Together these used 2.3 vCPU-hours."]}}